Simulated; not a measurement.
{"formula": "Re2Co21B6", "space_group": "Fm-3m", "property": "plasma frequency and Fermi velocity", "method": {"name": "r²SCAN", "program": "The DFT code and BoltzTraP2 26.3.1", "known_error": "In our tests on 28 metals, its plasma frequencies missed the measured ones by 13% in the median and were mostly too high, most of all in the magnets Fe and FeSn, at 1.7 and 2.6 times the measured."}, "notes": ["BoltzTraP2 interpolated the bands from 195 irreducible k-points. The sums over the Fermi surface are at 300 K, without spin–orbit coupling. The plasma frequency is Drude's, unscreened. All electrons are taken to have one mean free path λ, which isn't calculated. Correlations that make electrons heavier are left out.", "These are the figures of the magnetic order that is given, and can change much with that order.", "The remaining notes are on the crystal's structure and ground state.", "r²SCAN puts the magnetic metals Cr, Fe and Co too low in energy beside many of their compounds, so one that has been made can seem unstable, most of all where that element is among its competing phases.", "r²SCAN can give a metal moments that are too large, or that the real one lacks, and can choose the wrong order."], "values": {"plasma_frequency_eV": 2.03, "rms_fermi_velocity_1e5_m_per_s": 1.17, "resistivity_times_mean_free_path_1e-16_ohm_m2": 19.0, "spin_polarisation_of_current_percent": 49}, "structure": {"cell": {"a": 10.379}, "sites": [["Re", "8c", 0.25, 0.25, 0.25], ["Co", "4a", 0, 0, 0], ["Co", "32f", 0.3815, 0.3815, 0.3815], ["Co", "48h", 0, 0.1711, 0.1711], ["B", "24e", 0.2755, 0, 0]], "relaxed_in": "r²SCAN", "starting_structure": "a measured one from the Crystallography Open Database"}, "ground_state": {"method": "r²SCAN", "program": "dft", "energy_above_hull_meV_per_atom": 34, "magnetic_order": "ferromagnetic"}, "notes_on_the_results": {"notes": ["The mean plasma frequency is 1.75 eV for the majority spin and 1.02 eV for the minority spin, which add in squares. In these sums the two spins have 0.24 and 0.87 states per eV and atom, with root-mean-square velocities of 2.17 and 0.67 × 10⁵ m/s. With one relaxation time, the current's spin polarisation is 49%, in favour of the majority spin."]}, "run_times": {"this_property": ["r²SCAN single point with band energies, 11 runs (29 atoms, 7×7×7 k-mesh, spin-polarised): from 22 s (bands at 20 k-points) to 99 s (bands at 160 k-points) on 16 vCPUs (AMD EPYC), summing to 11 min.", "BoltzTraP2, band interpolation and Boltzmann transport, 4 runs (29 atoms): from 9 s (27 bands, 20 irreducible k-points) to 12 s (28 bands, 195 irreducible k-points) on 4 vCPUs (AMD EPYC), summing to 43 s.", "Together these used 2.9 vCPU-hours."]}}